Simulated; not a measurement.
{"formula": "BiNiO3", "space_group": "P-1", "property": "effective masses", "method": {"name": "r²SCAN+U without spin–orbit coupling or phonons, as the bare bands' conductivity masses, averaged over each edge's carriers at 300 K", "program": "The DFT code and BoltzTraP2 26.3.1"}, "notes": ["A carrier's mass is the harmonic mean over directions.", "The distance to the next band is the least at one k-point, among the states within 0.1 eV of the edge.", "A density-of-states mass is that of one band with both spins which would hold as many carriers.", "The moments are held in their order, which a real crystal may have lost at 300 K. Another order, even of nearly the same energy, can halve or double a heavy mass.", "These masses can depend strongly on the U, and with the same U two codes differed by a quarter in one of our tests. Real carriers in such a crystal may hop as small polarons, which are left out.", "Coordinates of k are in the reciprocal axes of the conventional cell.", "The remaining notes are on the crystal's structure and ground state.", "The measured crystal that matches it was made under high pressure, and may be only metastable at normal pressure.", "In our tests on oxides of divalent Mn or Ni, the gap in r²SCAN with a U was mostly too narrow, by up to 1.8 eV.", "r²SCAN+U can choose the wrong magnetic order, or give one to a crystal that really has none."], "caution": "Some of these results are doubtful; see the notes after them.", "structure": {"cell": {"a": 5.403, "b": 5.666, "c": 7.735, "alpha": 87.88, "beta": 90.05, "gamma": 88.28}, "sites": [["Bi", "2i", 0.0087, 0.445, 0.2311], ["Bi", "2i", 0.4891, 0.9406, 0.2774], ["Ni", "1a", 0, 0, 0], ["Ni", "1b", 0, 0, 0.5], ["Ni", "1e", 0.5, 0.5, 0], ["Ni", "1h", 0.5, 0.5, 0.5], ["O", "2i", 0.1434, 0.965, 0.7494], ["O", "2i", 0.1658, 0.6719, 0.0306], ["O", "2i", 0.2152, 0.7302, 0.4128], ["O", "2i", 0.3169, 0.1658, 0.086], ["O", "2i", 0.3281, 0.1874, 0.4566], ["O", "2i", 0.3933, 0.422, 0.7589]], "relaxed_in": "r²SCAN+U (U = 2.4 eV on Ni)", "starting_structure": "a measured one from the Crystallography Open Database"}, "values": {"electron_mass_mₑ": 1.7, "electron_masses_by_direction_mₑ": {"at 21° from a": 1.2, "at 9° from the normal to the ab plane": 1.6, "at 22° from the normal to the ac plane": 2.8}, "electron_density_of_states_mass_mₑ": 1.1, "effective_density_of_conduction_states_at_300_K_per_cm3": 2.8e+19, "conduction_bottom_at": "zone-boundary point k = (0.5, 0, 0)", "distance_to_the_next_conduction_band_of_its_spin_eV": 0.23, "distance_to_the_conduction_bottom_of_the_other_spin_eV": 0.08, "hole_mass_mₑ": 3.4, "hole_masses_by_direction_mₑ": {"at 32° from a": 3.1, "at 32° from c": 3.5, "at 16° from the normal to the ac plane": 3.9}, "hole_density_of_states_mass_mₑ": 3.7, "effective_density_of_valence_states_at_300_K_per_cm3": 1.8e+20, "valence_top_at": "zone-boundary point k = (0.5, 0.5, 0.5)", "distance_to_the_next_valence_band_of_its_spin_eV": 0.13, "distance_to_the_valence_top_of_the_other_spin_eV": 0.04}, "ground_state": {"method": "r²SCAN+U", "program": "dft", "energy_above_hull_meV_per_atom": 25, "magnetic_order": "ferrimagnetic"}, "notes_on_the_results": {"notes": ["The gap of these bands, 0.89 eV, is well under HSE06's, 1.52, but HSE06 can overstate the gaps of such compounds, so either may be the nearer.", "The remaining notes are on the crystal's structure and ground state.", "Its opposed Ni moments are equal, as in an antiferromagnet, and it counts as ferrimagnetic only because no symmetry relates their sites."], "on_the_method": {"known_error": "We have no test on magnets or on bands as narrow as its holes', whose masses depend strongly on the functional and the U, and whose real carriers often hop as small polarons."}}, "run_times": {"this_property": ["r²SCAN+U single point with band energies, 5 runs (20 atoms, 168 k-points, spin-polarised): from 85 s (bands at 270 k-points) to 3.2 min (bands at 320 k-points) on 16 vCPUs, summing to 11 min.", "BoltzTraP2, band interpolation and Boltzmann transport (20 atoms, 10 bands, 667 irreducible k-points): 11 s on 4 vCPUs (Intel Xeon).", "Together these used 3.0 vCPU-hours."]}}